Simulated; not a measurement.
{"formula": "Ca4AuInN2", "space_group": "Amm2", "property": "Bader charges", "method": {"name": "r²SCAN, with Bader's analysis of the density", "program": "our DFT code", "known_error": "In our tests on over 100 crystals, our DFT code's and VASP's mean charges of an element differed by 0.01 e in the median, and by about 0.3 e at most, in perchlorates, where our DFT code's match a calculation with all the electrons."}, "notes": ["A Bader charge is not an oxidation state: in a salt it's usually smaller, and in an alloy it also counts how the atoms share the space.", "Our own script averages the atoms' charges, and gives any maximum of the density on a bond between two like atoms of a non-metal or metalloid to those atoms.", "Electrons between the atoms, as in an electride, count as an atom's unless the density has a maximum there.", "The values leave out spin–orbit coupling."], "values": {"mean_charges_e": {"Ca": 1.39, "Au": -1.11, "In": -0.44, "N": -2.0}, "mean_basin_volumes_Å3": {"Ca": 14.3, "Au": 35.2, "In": 33.3, "N": 20.9}}, "structure": {"cell": {"a": 4.957, "b": 3.532, "c": 19.15}, "sites": [["Ca", "2a", 0, 0, 0], ["Ca", "2a", 0, 0, 0.1682], ["Ca", "2b", 0.5, 0, 0.3961], ["Ca", "2b", 0.5, 0, 0.565], ["Au", "2a", 0, 0, 0.814], ["In", "2b", 0.5, 0, 0.7492], ["N", "2a", 0, 0, 0.5855], ["N", "2b", 0.5, 0, 0.979]], "relaxed_in": "r²SCAN", "starting_structure": "a calculated one from the Open Quantum Materials Database"}, "ground_state": {"method": "r²SCAN", "program": "our DFT code", "energy_above_hull_meV_per_atom": 30, "magnetic_order": "none"}, "run_times": {"this_property": ["Our DFT code, r²SCAN single point with Bader charges (8 atoms, 560 k-points): 29 s on 4 vCPUs (AMD EPYC)."]}}